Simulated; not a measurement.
{"material": "amorphous Ta₀.₉Ga₀.₁O₂.₄ on monolayer WSe₂", "family": "amorphous insulators on monolayer channels", "design": {"channel": "WSe2", "host": "Ta", "guest": "Ga", "share": 0.1, "nitrogen": 0}, "what": "one periodic stack of amorphous Ta₀.₉Ga₀.₁O₂.₄ and monolayer WSe₂, with two interfaces", "formula": "Ga3Ta31W12H8O86Se24", "method": "A stack is periodic, with one perfect trigonal prismatic sheet of 12 formula units between the two faces of a film of the insulator. The film was melted and quenched alone by the learned potential PET-MAD, with every mass set to 25 u, and four hydrogens on each face, which extra anions balance (two H₂O in an oxide). Restraints kept it within 21 Å, the anions apart, and each hydrogen on an anion near its face. That potential, with D3's dispersion, laid the sheet on the film and set the stack's height. Then r²SCAN+rVV10 relaxed its atoms for up to about eight steps at Γ, and r²SCAN at one other k-point lined up the sheet and the film's middle by the potentials at their atoms. The insulator's edges are medians over 6 cells of the glass alone, which PET-MAD quenched and r²SCAN relaxed. They are from PBE0 with 1/ε∞ of exact exchange, in one snapshot of PET-MAD's zero-point and 300 K vibrations. The sheet is cut from the 2H crystal, as r²SCAN+rVV10 relaxes that. Its edges are the free sheet's in HSE06, each moved as spin–orbit coupling moves r²SCAN's. The code is our DFT code, but for the crystal, the spin–orbit shifts and the glass's ε∞, which are VASP's.", "check_against_measurements": {"summary": "This method failed its check, against 20 barriers for holes by photoemission on MoS₂ and WS₂ of one or more layers. A change of insulator was 1.31 eV off (root mean square), where 0.5 was allowed and predicting no change gives 1.28. The values were 1.0 eV off, and the worst, one each of TiO₂ and ZnO, 2.5 eV. Three changes of channel on silica were 0.95 eV off, against 0.57. Six conduction edges by internal photoemission were from 0.4 eV too low to 1.4 eV too high. These figures are from before hydrogen was tethered to the anions in the melt. The channel's gap, which the barrier for electrons subtracts, is unchecked, as are the density, the permittivity and the bonds.", "properties": {}}, "caveats": ["The barriers rest on the dipoles of the film's faces, which the potential and the assumed amount of hydrogen set, and the standard errors leave that out. The potential feels no long-range field, and nothing keeps a film unpolarised. So a stack's barriers are for the film's middle, between faces whose own can differ by 2 eV. An insulator that is grown on a sheet may meet it quite differently, and its screening of the sheet's gap isn't included.", "A stack has a gap if r²SCAN gives it over 0.3 eV at its one k-point. The others are averaged in, and the mean is unsound if they are the majority.", "By our own rule, a cell is partly crystallised if its cations' strongest Bragg peak is over half a perfect crystal's. Glassy ones have 0.15 to 0.4 of it, and some lie between.", "The hybrid's gaps of these glasses can miss those of real films by about 2 eV either way. Silica's is 9.9 eV against a measured 8.9 (Afanas'ev and Stesmans, 2000).", "The quick quench leaves defects in some films, such as molecules of water, or silicon with under four anions."], "this_stack": {"electron_barrier_ev": 0.443, "hole_barrier_ev": 3.449, "r2scan_gap_at_one_k_point_ev": 1.796}, "mean_of_all_stacks": {"electron_barrier_ev": 0.244, "hole_barrier_ev": 3.649, "percent_with_a_gap": 100.0}, "partly_crystallised": false, "strongest_bragg_peak_of_the_cations": 0.216, "closest_pair_across_without_hydrogen": {"atoms": "Se–O", "angstrom": 2.93}, "hydrogens_on_no_anion": 0, "oxygens_with_two_or_more_hydrogens": 1, "quench_ps": 14.1, "structure_from_learned_potential": {"lattice_angstrom": [[11.424, 0.0, 0.0], [-5.712, 9.894, 0.0], [0.0, 0.0, 25.444]], "sites_fractional": [["W", 0.166, 0.6753, 0.0587], ["Se", 0.8342, 0.3435, 0.9925], ["Se", 0.8317, 0.3403, 0.1231], ["W", 0.3322, 0.0086, 0.0577], ["Se", 0.9987, 0.6765, 0.9945], ["Se", 0.999, 0.6747, 0.1242], ["W", 0.1664, 0.1748, 0.0583], ["Se", 0.8331, 0.8404, 0.9927], ["Se", 0.8312, 0.8424, 0.1236], ["W", 0.3331, 0.5078, 0.0584], ["Se", 0.0008, 0.1753, 0.9925], ["Se", 0.9982, 0.1741, 0.1232], ["W", 0.4981, 0.8407, 0.0568], ["Se", 0.1668, 0.5083, 0.9935], ["Se", 0.1654, 0.5077, 0.1237], ["W", 0.4986, 0.3413, 0.058], ["Se", 0.1648, 0.0078, 0.9928], ["Se", 0.1672, 0.009, 0.124], ["W", 0.6655, 0.6746, 0.0583], ["Se", 0.3323, 0.3414, 0.9925], ["Se", 0.3328, 0.3414, 0.1239], ["W", 0.8336, 0.0082, 0.057], ["Se", 0.499, 0.6732, 0.9924], ["Se", 0.4993, 0.6763, 0.1233], ["W", 0.6655, 0.1766, 0.0564], ["Se", 0.3306, 0.8407, 0.9922], ["Se", 0.3339, 0.8425, 0.1232], ["W", 0.8321, 0.5081, 0.0586], ["Se", 0.4979, 0.1754, 0.9916], ["Se", 0.4998, 0.1749, 0.1229], ["W", 0.9994, 0.8428, 0.0592], ["Se", 0.6661, 0.5081, 0.993], ["Se", 0.6651, 0.5078, 0.1237], ["W", 0.9993, 0.3412, 0.0579], ["Se", 0.6663, 0.0083, 0.9915], ["Se", 0.6654, 0.0097, 0.1199], ["O", 0.7718, 0.3049, 0.605], ["O", 0.5245, 0.3372, 0.81], ["O", 0.1235, 0.6165, 0.4806], ["Ta", 0.5894, 0.1992, 0.3756], ["O", 0.0142, 0.5444, 0.8973], ["Ta", 0.9954, 0.4319, 0.8379], ["O", 0.1211, 0.8568, 0.8627], ["Ta", 0.9539, 0.0758, 0.3692], ["Ta", 0.8209, 0.7485, 0.3089], ["O", 0.8113, 0.3668, 0.8275], ["O", 0.5239, 0.0957, 0.7289], ["Ta", 0.2454, 0.5614, 0.5168], ["O", 0.5808, 0.0561, 0.4259], ["O", 0.0036, 0.2917, 0.8738], ["O", 0.7006, 0.803, 0.2865], ["Ta", 0.7249, 0.7962, 0.5199], ["Ta", 0.3288, 0.9877, 0.7321], ["Ta", 0.7057, 0.4398, 0.7881], ["Ta", 0.0828, 0.9979, 0.5153], ["Ta", 0.6235, 0.0864, 0.5599], ["O", 0.1434, 0.0566, 0.5953], ["O", 0.9623, 0.5736, 0.3623], ["Ta", 0.4684, 0.5304, 0.6007], ["Ta", 0.3513, 0.7179, 0.3503], ["O", 0.6007, 0.3342, 0.3239], ["Ta", 0.1023, 0.6809, 0.4083], ["O", 0.0748, 0.2779, 0.3516], ["O", 0.8642, 0.8761, 0.3748], ["Ga", 0.3427, 0.1857, 0.4217], ["O", 0.6634, 0.5689, 0.7539], ["O", 0.3374, 0.4749, 0.5468], ["O", 0.2685, 0.6467, 0.7121], ["O", 0.0916, 0.6234, 0.7982], ["O", 0.5725, 0.0613, 0.3192], ["O", 0.0746, 0.7555, 0.6402], ["O", 0.4761, 0.6092, 0.667], ["O", 0.0993, 0.8516, 0.4009], ["O", 0.8573, 0.3926, 0.273], ["O", 0.3276, 0.8093, 0.4172], ["O", 0.2097, 0.7762, 0.3345], ["O", 0.8965, 0.3605, 0.4777], ["O", 0.2217, 0.5382, 0.8414], ["Ta", 0.9636, 0.3742, 0.6182], ["O", 0.1545, 0.4004, 0.4629], ["Ta", 0.0009, 0.2341, 0.7225], ["O", 0.6025, 0.4924, 0.596], ["O", 0.7732, 0.3184, 0.3777], ["O", 0.3491, 0.8629, 0.7871], ["O", 0.0101, 0.0005, 0.6741], ["Ta", 0.532, 0.6162, 0.7372], ["O", 0.0587, 0.8394, 0.5501], ["O", 0.4319, 0.7932, 0.2849], ["O", 0.3263, 0.8758, 0.6723], ["O", 0.9723, 0.5276, 0.5755], ["O", 0.5525, 0.1929, 0.5438], ["O", 0.0532, 0.1475, 0.5235], ["O", 0.1693, 0.2196, 0.7326], ["O", 0.2992, 0.0869, 0.789], ["Ta", 0.2178, 0.4102, 0.3889], ["O", 0.0101, 0.852, 0.293], ["O", 0.4541, 0.6768, 0.7893], ["Ta", 0.6231, 0.9324, 0.3023], ["O", 0.7897, 0.5902, 0.2725], ["O", 0.2599, 0.6603, 0.5842], ["O", 0.5381, 0.8262, 0.3757], ["O", 0.4958, 0.9326, 0.5241], ["O", 0.3068, 0.3192, 0.4064], ["O", 0.0573, 0.5111, 0.6653], ["Ta", 0.2019, 0.6999, 0.6478], ["O", 0.1127, 0.067, 0.3513], ["Ta", 0.2002, 0.183, 0.6548], ["Ta", 0.9109, 0.5166, 0.5066], ["O", 0.813, 0.0546, 0.3267], ["Ta", 0.859, 0.8834, 0.7237], ["O", 0.6648, 0.9844, 0.2309], ["Ta", 0.1766, 0.9383, 0.3373], ["O", 0.0339, 0.3685, 0.77], ["O", 0.2318, 0.0718, 0.4728], ["O", 0.7328, 0.3694, 0.7277], ["Ta", 0.6562, 0.2095, 0.6795], ["O", 0.5784, 0.707, 0.5658], ["O", 0.924, 0.8968, 0.4749], ["Ta", 0.7896, 0.462, 0.3251], ["O", 0.2468, 0.2898, 0.8448], ["Ta", 0.0274, 0.7598, 0.8021], ["O", 0.3596, 0.5526, 0.3466], ["O", 0.9278, 0.136, 0.434], ["O", 0.8617, 0.8734, 0.5756], ["O", 0.5229, 0.2584, 0.4299], ["O", 0.8522, 0.7582, 0.6714], ["O", 0.6708, 0.8878, 0.4741], ["Ta", 0.5054, 0.8827, 0.4513], ["Ga", 0.8484, 0.741, 0.4274], ["O", 0.3969, 0.4343, 0.7509], ["O", 0.1773, 0.5667, 0.3846], ["Ga", 0.6374, 0.3571, 0.5794], ["O", 0.3405, 0.3423, 0.6314], ["Ta", 0.3281, 0.269, 0.7897], ["O", 0.6738, 0.8082, 0.7274], ["O", 0.0706, 0.2677, 0.6501], ["O", 0.768, 0.6257, 0.3678], ["O", 0.5591, 0.2709, 0.6457], ["O", 0.6082, 0.0511, 0.6315], ["O", 0.1317, 0.8408, 0.7427], ["O", 0.3123, 0.9821, 0.2676], ["O", 0.8027, 0.1344, 0.5364], ["O", 0.0632, 0.3731, 0.557], ["Ta", 0.9937, 0.8618, 0.6202], ["O", 0.2924, 0.1007, 0.6859], ["Ta", 0.2896, 0.6816, 0.7825], ["O", 0.8834, 0.0615, 0.746], ["O", 0.8562, 0.6071, 0.8158], ["O", 0.7062, 0.6623, 0.4766], ["O", 0.3918, 0.6778, 0.4794], ["O", 0.9237, 0.8494, 0.7846], ["O", 0.7361, 0.4579, 0.5219], ["O", 0.3482, 0.0796, 0.3638], ["O", 0.9402, 0.6536, 0.4541], ["Ta", 0.9688, 0.2415, 0.4974], ["O", 0.8571, 0.2467, 0.6827], ["H", 0.6992, 0.9352, 0.2117], ["H", 0.8765, 0.322, 0.2823], ["H", 0.3044, 0.899, 0.2541], ["H", 0.4055, 0.0319, 0.281], ["H", 0.0781, 0.2739, 0.8684], ["H", 0.1989, 0.9459, 0.8564], ["H", 0.0998, 0.6237, 0.9039], ["H", 0.2631, 0.4825, 0.8464]]}, "structure_after_r2scan": {"lattice_angstrom": [[11.424, 0.0, 0.0], [-5.712, 9.894, 0.0], [0.0, 0.0, 25.444]], "sites_fractional": [["W", 0.1517, 0.6859, 0.0575], ["Se", 0.82, 0.354, 0.9908], ["Se", 0.8178, 0.3515, 0.1227], ["W", 0.319, 0.0194, 0.0569], ["Se", 0.9845, 0.6876, 0.9927], ["Se", 0.985, 0.6857, 0.1235], ["W", 0.1526, 0.1864, 0.0576], ["Se", 0.8195, 0.8521, 0.9914], ["Se", 0.8177, 0.8531, 0.1231], ["W", 0.3198, 0.5192, 0.0577], ["Se", 0.9866, 0.1861, 0.9917], ["Se", 0.9843, 0.1852, 0.1228], ["W", 0.4843, 0.8514, 0.0558], ["Se", 0.1534, 0.5187, 0.9925], ["Se", 0.1517, 0.5187, 0.123], ["W", 0.4851, 0.3525, 0.0571], ["Se", 0.1516, 0.0195, 0.9918], ["Se", 0.1534, 0.0199, 0.1232], ["W", 0.6522, 0.686, 0.0571], ["Se", 0.3185, 0.3526, 0.9916], ["Se", 0.3195, 0.3527, 0.1233], ["W", 0.8192, 0.0191, 0.0563], ["Se", 0.4853, 0.6844, 0.991], ["Se", 0.4862, 0.6874, 0.1227], ["W", 0.6523, 0.1877, 0.0557], ["Se", 0.3169, 0.8517, 0.9909], ["Se", 0.3197, 0.8529, 0.1225], ["W", 0.8188, 0.5189, 0.0574], ["Se", 0.4843, 0.1864, 0.9907], ["Se", 0.4863, 0.1861, 0.1223], ["W", 0.9855, 0.8534, 0.058], ["Se", 0.6524, 0.5191, 0.9915], ["Se", 0.6519, 0.5191, 0.1228], ["W", 0.9847, 0.352, 0.0571], ["Se", 0.6523, 0.0194, 0.9903], ["Se", 0.6507, 0.02, 0.1195], ["O", 0.7771, 0.3038, 0.6062], ["O", 0.5276, 0.3336, 0.8081], ["O", 0.1277, 0.6127, 0.4815], ["Ta", 0.5972, 0.1985, 0.3776], ["O", 0.0137, 0.5498, 0.8948], ["Ta", 0.9971, 0.434, 0.8383], ["O", 0.1187, 0.8388, 0.8653], ["Ta", 0.9605, 0.0738, 0.3699], ["Ta", 0.8263, 0.7467, 0.3091], ["O", 0.8114, 0.3637, 0.8256], ["O", 0.5278, 0.0919, 0.7291], ["Ta", 0.249, 0.5556, 0.5172], ["O", 0.5853, 0.0546, 0.4292], ["O", 0.0055, 0.2965, 0.8753], ["O", 0.7051, 0.8025, 0.2884], ["Ta", 0.7298, 0.7918, 0.5192], ["Ta", 0.3327, 0.9835, 0.7333], ["Ta", 0.7082, 0.435, 0.7859], ["Ta", 0.0887, 0.9939, 0.5162], ["Ta", 0.6268, 0.0784, 0.5591], ["O", 0.1465, 0.0498, 0.596], ["O", 0.9706, 0.5718, 0.3624], ["Ta", 0.4719, 0.524, 0.6003], ["Ta", 0.3572, 0.7152, 0.3503], ["O", 0.6074, 0.3277, 0.3238], ["Ta", 0.1077, 0.678, 0.4089], ["O", 0.0802, 0.2747, 0.3516], ["O", 0.8694, 0.8722, 0.3754], ["Ga", 0.3453, 0.181, 0.4213], ["O", 0.665, 0.5676, 0.7543], ["O", 0.3409, 0.4687, 0.5462], ["O", 0.2758, 0.6438, 0.7118], ["O", 0.0952, 0.619, 0.7955], ["O", 0.5798, 0.0582, 0.3234], ["O", 0.0778, 0.75, 0.6403], ["O", 0.4804, 0.6069, 0.6654], ["O", 0.1051, 0.8485, 0.401], ["O", 0.8658, 0.392, 0.2745], ["O", 0.3312, 0.8059, 0.4181], ["O", 0.2162, 0.7737, 0.3349], ["O", 0.902, 0.3578, 0.4801], ["O", 0.2222, 0.5341, 0.8413], ["Ta", 0.9687, 0.3706, 0.6198], ["O", 0.1571, 0.3957, 0.4636], ["Ta", 0.0026, 0.2299, 0.7239], ["O", 0.6049, 0.484, 0.5976], ["O", 0.7795, 0.3227, 0.3811], ["O", 0.3535, 0.8583, 0.7864], ["O", 0.0113, 0.9971, 0.6743], ["Ta", 0.5339, 0.6127, 0.7365], ["O", 0.0606, 0.8331, 0.5506], ["O", 0.4408, 0.7915, 0.2855], ["O", 0.3295, 0.8726, 0.6723], ["O", 0.9798, 0.5242, 0.576], ["O", 0.5596, 0.1877, 0.5426], ["O", 0.0564, 0.1418, 0.5253], ["O", 0.1699, 0.2134, 0.7327], ["O", 0.3021, 0.0831, 0.7889], ["Ta", 0.2223, 0.4074, 0.3891], ["O", 0.0151, 0.8503, 0.2936], ["O", 0.4554, 0.6677, 0.79], ["Ta", 0.6306, 0.9313, 0.3019], ["O", 0.7941, 0.5884, 0.2732], ["O", 0.2651, 0.6548, 0.5846], ["O", 0.5416, 0.8228, 0.3774], ["O", 0.4957, 0.9224, 0.5253], ["O", 0.3096, 0.3156, 0.4076], ["O", 0.0609, 0.5081, 0.6667], ["Ta", 0.2063, 0.6965, 0.6479], ["O", 0.1195, 0.0644, 0.353], ["Ta", 0.2024, 0.1778, 0.6555], ["Ta", 0.9166, 0.5153, 0.5075], ["O", 0.8198, 0.0531, 0.3281], ["Ta", 0.8626, 0.8807, 0.7255], ["O", 0.675, 0.9968, 0.2332], ["Ta", 0.1826, 0.9356, 0.3372], ["O", 0.0349, 0.3636, 0.7711], ["O", 0.2368, 0.067, 0.4732], ["O", 0.7344, 0.3695, 0.7242], ["Ta", 0.6585, 0.2038, 0.6788], ["O", 0.5826, 0.6993, 0.5643], ["O", 0.929, 0.893, 0.4759], ["Ta", 0.7953, 0.4602, 0.3253], ["O", 0.2555, 0.2945, 0.8431], ["Ta", 0.031, 0.7567, 0.8018], ["O", 0.3632, 0.5486, 0.3461], ["O", 0.9345, 0.1326, 0.4351], ["O", 0.8634, 0.8658, 0.5768], ["O", 0.5258, 0.2566, 0.4304], ["O", 0.8591, 0.7547, 0.674], ["O", 0.675, 0.8842, 0.4742], ["Ta", 0.5085, 0.8788, 0.4518], ["Ga", 0.8541, 0.7381, 0.4273], ["O", 0.4014, 0.4275, 0.7468], ["O", 0.184, 0.5641, 0.3857], ["Ga", 0.6412, 0.3504, 0.5792], ["O", 0.3409, 0.3367, 0.6307], ["Ta", 0.3323, 0.2667, 0.7885], ["O", 0.6769, 0.8052, 0.7272], ["O", 0.0727, 0.264, 0.6511], ["O", 0.7752, 0.6216, 0.3679], ["O", 0.5573, 0.2588, 0.6441], ["O", 0.6136, 0.0467, 0.6308], ["O", 0.1351, 0.8385, 0.7422], ["O", 0.3139, 0.9839, 0.2665], ["O", 0.8073, 0.1281, 0.5367], ["O", 0.0678, 0.3679, 0.5583], ["Ta", 0.996, 0.8573, 0.6212], ["O", 0.2963, 0.0977, 0.6865], ["Ta", 0.2925, 0.6761, 0.7826], ["O", 0.8848, 0.0579, 0.7476], ["O", 0.8607, 0.604, 0.8118], ["O", 0.7105, 0.6579, 0.4758], ["O", 0.3946, 0.6716, 0.4792], ["O", 0.9319, 0.8524, 0.7866], ["O", 0.7415, 0.4559, 0.5228], ["O", 0.3532, 0.0765, 0.364], ["O", 0.9463, 0.6522, 0.4545], ["Ta", 0.9744, 0.2377, 0.4986], ["O", 0.8594, 0.2422, 0.6831], ["H", 0.707, 0.9601, 0.2064], ["H", 0.8871, 0.3214, 0.2803], ["H", 0.2991, 0.9078, 0.2449], ["H", 0.4079, 0.0256, 0.2786], ["H", 0.0773, 0.2744, 0.8732], ["H", 0.1947, 0.9302, 0.8645], ["H", 0.0869, 0.636, 0.906], ["H", 0.263, 0.478, 0.8471]]}, "definitions": "The barrier for holes is the channel's valence edge less the insulator's, and that for electrons is the insulator's conduction edge less the channel's. By our own rule, the glass's valence edge passes over one filled level for every 20 anions, which in oxides usually puts it 0.2 to 0.7 eV under the highest, and with nitrogen can put it further. Its conduction edge passes over up to as many empty levels that are spread over fewer than ten atoms.", "run_times": ["r²SCAN and HSE06 on the channel in our DFT code, 2 runs (3 to 12 atoms): 24 to 45 s each on 16 vCPUs (AMD EPYC, Intel Xeon).", "melt, quench and vibrations of the glass with PET-MAD, 6 runs (102 atoms): 1,835 to 2,426 s each on 4 vCPUs (AMD EPYC).", "r²SCAN relaxation of the glass in our DFT code, 6 runs (102 atoms): 229 to 603 s each on 16 vCPUs (AMD EPYC).", "levels of the glass in our DFT code, once with HSE06 and twice with dielectric-dependent PBE0, 6 runs (102 atoms): 253 to 460 s each on 16 vCPUs (AMD EPYC, Intel Xeon).", "melt and quench of the film with PET-MAD, 16 runs (128 atoms): 971 to 2,256 s each on 4 vCPUs (AMD EPYC, Intel Xeon).", "relaxation of the sheet on the film with PET-MAD and D3, 16 runs (164 atoms): 318 to 765 s each on 4 vCPUs (AMD EPYC, Intel Xeon).", "r²SCAN+rVV10 relaxation of the stack in our DFT code, 16 runs (164 atoms): 89 to 148 s each on 16 vCPUs (AMD EPYC)."]}